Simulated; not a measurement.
{"formula": "Tl2AgCuI4", "space_group": "I-42m", "property": "band gap", "method": {"name": "HSE06, without phonons or spin–orbit coupling, but for the values that name the coupling", "program": "dft", "known_error": "In our tests on ten halides of Tl or Pb, HSE06 without spin–orbit coupling missed the measured gap by 0.3 eV on average, either way."}, "notes": ["The change that spin–orbit coupling makes to the gap is from HSE06 made self-consistent with it.", "In our tests on five halides of Tl or Pb, HSE06's gap with the coupling was 0.4 to 1.0 eV narrower than the measured one.", "Coordinates of k are in the reciprocal axes of the conventional cell.", "The remaining notes are on the crystal's structure and ground state.", "r²SCAN binds monovalent Cu in halides too weakly against divalent Cu and the metal, by 0.3 to 0.5 eV for each Cu atom in our tests against measurement. So it makes the real CuCl, CuBr and CuI unstable, and halides with less Cu too stable."], "structure": {"cell": {"a": 8.273, "c": 7.448}, "sites": [["Tl", "4c", 0, 0.5, 0], ["Ag", "2a", 0, 0, 0], ["Cu", "2b", 0, 0, 0.5], ["I", "8i", 0.1731, 0.1731, 0.2713]], "relaxed_in": "r²SCAN+rVV10", "starting_structure": "a calculated one from the Alexandria database"}, "values": {"band_gap_eV": 1.8, "gap_type": "direct", "valence_top_at": "zone-boundary point k = (1, 0, 0)", "conduction_bottom_at": "zone-boundary point k = (1, 0, 0)", "least_direct_gap_eV": 1.8, "band_gap_with_spin_orbit_eV": 1.52, "least_direct_gap_with_spin_orbit_eV": 1.52}, "ground_state": {"method": "r²SCAN+rVV10", "program": "dft", "energy_above_hull_meV_per_atom": 21, "band_gap_eV": 1.2, "band_gap_with_spin_orbit_eV": 0.94, "magnetic_order": "none"}, "run_times": {"this_property": ["HSE06 single point with band energies, 2 runs (8 atoms): 17 s (3×3×3 k-mesh, bands at 2 k-points) and 31 s (4×4×4 k-mesh, bands at 1 k-point) on 16 vCPUs (Intel Xeon).", "HSE06+SOC single point with band energies (8 atoms, 3×3×3 k-mesh, bands at 2 k-points): 2.6 min on 16 vCPUs (Intel Xeon).", "Together these used 55 vCPU-minutes."]}}